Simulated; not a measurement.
{"formula": "Na4FeCl6F", "space_group": "F-43m", "property": "magnetic ground state among collinear orders", "method": {"name": "r²SCAN+U+rVV10 (U = 2.5 eV on Fe)", "program": "dft", "known_error": "On oxides and halides with a U in our tests, it told rightly whether a magnet has a net moment or is an antiferromagnet in 158 of 184, missed measured ordered moments by 0.3 μB on average, and gave an order to 10 of 11 that really have none. Its competing phases and elements may have used any of our builds. Put on one zero, their energies agreed within 0.13 meV per atom in nine of ten, but about one magnetic run in fifty ended in another state."}, "notes": ["The moments are spins alone, and a site's is that within a sphere whose radius is about 0.4 of its atom's shortest bond.", "In our tests on five chlorides and bromides, the gap in r²SCAN with a U was up to 1.5 eV too narrow. We have tested no fluoride, whose gap may be several eV too narrow."], "caution": "Some of these results are doubtful; see the notes after them.", "structure": {"cell": {"a": 11}, "sites": [["Na", "16e", 0.3619, 0.3619, 0.3619], ["Fe", "4a", 0, 0, 0], ["Cl", "24f", 0.2189, 0, 0], ["F", "4c", 0.25, 0.25, 0.25]], "relaxed_in": "r²SCAN+U+rVV10 (U = 2.5 eV on Fe)", "starting_structure": "a calculated one, made by putting other elements into a structure from the Materials Project or the Crystallography Open Database and relaxing it with the learned potential PET-OMat"}, "values": {"magnetic_order": "antiferromagnetic", "kind_of_order_is_decided_in_this_method": true, "net_moment_μB_per_formula_unit": 0.0, "site_moments_μB": {"Fe": [4.11, -4.11], "Cl": [0.09, -0.09]}, "list_of_orders": [{"order": "the ground state's order (spins opposed in 2/3 of the Fe–Fe pairs at 7.78 Å)", "energy_meV_per_magnetic_atom": -2.4}, {"order": "spins opposed in half of the Fe–Fe pairs at 7.78 Å", "energy_meV_per_magnetic_atom": -1.9}, {"order": "parallel spins", "energy_meV_per_magnetic_atom": 0}, {"order": "no moments", "energy_meV_per_magnetic_atom": 3348}]}, "ground_state": {"method": "r²SCAN+U+rVV10", "program": "dft", "energy_above_hull_meV_per_atom": 155}, "notes_on_the_results": {"notes": ["By their coarse meshes of k-points, the list's energies can be several meV off.", "Spins are opposed in 2/3 of the Fe–Fe pairs at 7.78 Å and in none at 11.00 Å. The spins form alternating (100) layers, 5.5 Å apart. With its spins parallel, the net moment is 5.00 μB per formula unit, which counts the spin outside the spheres too.", "This is the lowest state found from four collinear starts. The list's distances and energies, per Fe, are from rougher runs with fewer k-points, on the structure relaxed from parallel spins. With the full k-points, and relaxed only where that promised a gain, this state lies 2.4 meV per Fe below parallel spins. Relaxing this order promised next to no gain, so its structure is the one to which the parallel start relaxed. In the list, the state at +3348 is a metal."]}}